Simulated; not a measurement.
{"formula": "BiMg2ZrO6", "space_group": "R3", "property": "magnetocrystalline anisotropy and orbital moments", "method": {"name": "r²SCAN with spin–orbit coupling", "program": "dft", "known_error": "Our tests hardly cover such a crystal, and so don't give its error."}, "notes": ["These values belong to the calculated collinear order, which may well not be the real one, and another order would have others.", "The finest k-mesh has 432 points, with a smearing of 0.05 eV.", "The anisotropy is for 0 K, and includes the dipolar energy.", "An element's sites are numbered as they come in the structure.", "The remaining notes are on the crystal's structure and ground state.", "r²SCAN can choose the wrong magnetic order, or give one to a crystal that really has none."], "caution": "Some of these results are doubtful; see the notes after them.", "structure": {"cell": {"a": 5.389, "c": 14.334}, "sites": [["Bi", "3a", 0, 0, 0], ["Mg", "3a", 0, 0, 0.2135], ["Mg", "3a", 0, 0, 0.7162], ["Zr", "3a", 0, 0, 0.5035], ["O", "9b", 0.029, 0.6708, 0.7804], ["O", "9b", 0.0612, 0.364, 0.2777]], "relaxed_in": "r²SCAN", "starting_structure": "a calculated one from the Alexandria database"}, "values": {"spin_magnetisation_T": 0.1}, "ground_state": {"method": "r²SCAN", "program": "dft", "energy_above_hull_meV_per_atom": 82, "magnetic_order": "ferromagnetic", "kind_of_order_is_decided_in_this_method": false}, "notes_on_the_results": {"notes": ["These values may be far off, even in sign, since it is an insulator in which Bi's moment isn't that of a d shell.", "The anisotropy is from self-consistent runs with spin–orbit coupling, since second variation fails for it. In r²SCAN, without the coupling, the spin moments within atomic spheres are Bi 0.11, O1 0.07, O2 0.19 μB. The magnetic atoms are taken to be those of Bi and O2. Without spin–orbit coupling, and on a rough k-mesh, the gap is about 0.3 eV. With the coupling, the narrowest in the self-consistent runs is 0.31 eV.", "The spins come out lying in the plane at right angles to c. Along c they cost 0.0223 meV per magnetic atom more, so K = −0.119 MJ/m³. K is less than semilocal functionals usually miss by in an insulator, so which direction is easier isn't settled.", "No orbital moments are given, since they come from second variation, which fails for this crystal.", "The anisotropy field 2|K|/M would be 3.08 T, but no field, magnetic hardness or energy product is given as a value, since K's sign isn't settled.", "The remaining notes are on the crystal's structure and ground state.", "The magnetic order is undecided, since the lowest states are too close to rank with confidence.", "The gap depends on the order: in r²SCAN and on the same k-points, another state, with opposed spins and no net moment, has a gap that is 0.19 eV wider.", "In r²SCAN, a gap as narrow as this crystal's is often half the real one, or less.", "By the formula's charges, its Bi has a partly filled s shell, so in the real crystal those ions may split into two valences, and have no moments. In our tests the lowest forms of BaBiO₃, SrBiO₃ and BiO₂ had two Bi sites and no moments."]}, "run_times": {"this_property": ["r²SCAN single point with force-theorem magnetic anisotropy, stopped by an error (10 atoms, 5×5×5 k-mesh, spin-polarised): 21 s on 16 vCPUs (AMD EPYC).", "r²SCAN single point (10 atoms, 5×5×5 k-mesh, spin-polarised): 14 s on 4 vCPUs (AMD EPYC).", "pymatgen, Ewald sums of magnetic dipoles: 1 s on 4 vCPUs (AMD EPYC).", "r²SCAN+SOC single point, 6 runs (10 atoms): from 31 s (5×5×5 k-mesh) to 4.0 min (432 k-points) on 16 vCPUs (AMD EPYC), summing to 8.6 min.", "Together these used 2.4 vCPU-hours."]}}